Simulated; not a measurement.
{"material": "amorphous SiO₂/largely crystalline HfO₂ with an oxide layer of 75% Ba and 25% Pb", "family": "dipole layers between amorphous silica and largely crystalline hafnia", "design": {"dopant": "Pb", "codopant": "Ba", "share": 75}, "added_cations_1e14_per_cm2": {"Ba": 5.44, "Pb": 1.81}, "method": "Learned potentials made this structure. NEP89 quenched the two films, and PET-MAD relaxed them, and then, with every mass set to 25 u, melted the middle of the stack at 5000 K, held it at 3200 K for 4.5 ps, cooled it to 1400 K in 9 ps and then to 100 K, and relaxed it. r²SCAN at 500 eV (PAW, Γ point, dipole correction) then relaxed it for up to 12 steps, towards 0.12 eV/Å. Atoms tagged 0 stayed where the potentials put them, and those tagged 2 moved as one body. The undoped stacks' and crystalline oxides' values were calculated beforehand in the DFT code, with the same PAW files. A threshold shift is the vacuum step of a blank, which is the same stack with a layer of HfO₂, less this stack's.", "check_against_measurements": "This method missed its check: for six elements, differences between mean shifts were 0.32 V off, where 0.25 was allowed and predicting no change gives 0.44. That supports a large change's direction, and not its size. The other quantities are unchecked. No measured shift was compared for Ba. No measured shift was compared for Pb.", "limits": "There is no silicon channel, gate metal or fixed charge, and the layer was put at the interface by hand. The potentials have no explicit long-range electrostatics. PET-MAD's energies favour large dipoles more than r²SCAN's do, so it probably exaggerates differences between layers. The slab's free faces can set its gap. The melt's height is fixed by an assumed volume for each oxide, which the added thickness mostly repeats.", "note": "This is one small glass. Its step scatters from glass to glass by 0.6 to 1.2 V, depending on the layer, so only the mean of many is a prediction. A state's shares are as the DFT code divides it among the atoms, and another division would give other shares.", "zero_of_the_shifts": "The blank only adds HfO₂ to HfO₂, which should shift nothing, yet its vacuum step lies 0.26 ± 0.05 V from that of the stack with no layer, for an unknown cause. So the zero of these shifts is unsure by about that much, and those from the blank were mostly more negative than the measured ones.", "threshold_shift_of_all_cells_V": {"mean": -1.368, "standard_error": 0.085, "cells": 128, "mean_from_the_stack_with_no_layer": -1.103}, "r2SCAN": {"vacuum_step_hafnia_less_silica_eV": -0.058, "slab_gap_eV": 3.763, "highest_filled_state_shares": {"Si": 0.0, "O": 0.92, "Hf": 0.03, "Ba": 0.04, "Pb": 0.0}, "lowest_empty_state_shares": {"Si": 0.02, "O": 0.44, "Hf": 0.02, "Ba": 0.11, "Pb": 0.41}, "threshold_shift_V": -1.347, "largest_force_left_eV_per_angstrom": 0.107, "dopants": {"Ba": {"effective_coordination_number": 5.13, "oxygen_bond_angstrom": 2.697, "share_of_its_oxygens_on_Si": 0.38, "share_of_its_oxygens_on_Hf": 0.62}, "Pb": {"effective_coordination_number": 4.58, "oxygen_bond_angstrom": 2.453, "share_of_its_oxygens_on_Si": 0.86, "share_of_its_oxygens_on_Hf": 0.14}}, "Si_O_Si_bridges": 45, "oxygens_on_one_Si": 6, "O_O_bonds": 0}, "structure_from_the_learned_potentials": {"cell_angstrom": [10.5, 10.5, 29.0], "elements": "Si O Si O O Si Si O Si O O O O Si O Si O O O O Si O Si O O Si Si Si O O O O Si O O Si O O O Si O O O Si O Si O O O O O O O Si Si O O O O O O O Si Si Si O Si O O Si O O O Hf O O O Hf Hf O Hf O O O O O O O O O O Hf O O O Hf O O O Hf O O O O O Hf O O O Hf O Hf O Hf Hf O Hf O O O O O Hf Hf O Hf Hf O O O Hf O Hf Hf O O Hf O O O Hf O Hf Hf Ba O O O Pb Ba O O O Ba Ba Ba O O Ba Pb", "tags": "0000110001101111111110100001111010101101010011010100110011100000000011001221112122121221222111111121221122212212212212111222111122122112212221111111111111111111", "positions_angstrom": [[4.75, 7.036, 8.367], [2.42, 5.132, 5.621], [0.911, 1.338, 5.886], [9.968, 1.146, 5.117], [8.123, 8.465, 11.396], [7.371, 5.679, 9.003], [4.015, 5.354, 5.998], [6.361, 6.863, 8.577], [9.177, 10.267, 5.55], [10.277, 8.127, 9.618], [6.653, 2.728, 11.865], [8.077, 5.046, 7.719], [2.199, 4.076, 12.324], [4.286, 0.116, 12.308], [6.61, 4.571, 9.932], [9.181, 7.528, 10.668], [3.17, 4.818, 10.031], [9.944, 6.731, 11.909], [4.491, 0.265, 8.932], [2.158, 8.942, 8.959], [1.803, 4.75, 9.129], [4.184, 5.686, 7.607], [3.632, 9.441, 9.51], [8.884, 2.545, 7.831], [4.571, 6.675, 5.21], [6.017, 2.934, 5.973], [1.333, 4.062, 6.214], [6.925, 1.243, 11.247], [3.234, 6.542, 12.228], [9.062, 6.207, 14.33], [3.384, 9.916, 11.063], [9.097, 10.41, 7.19], [0.73, 3.653, 11.709], [2.568, 8.235, 5.229], [3.809, 1.535, 12.732], [8.727, 3.839, 6.858], [0.047, 10.011, 11.975], [6.852, 1.306, 9.62], [7.56, 3.459, 5.769], [9.141, 5.639, 12.858], [10.188, 4.301, 6.221], [8.436, 0.971, 11.805], [1.618, 2.688, 5.38], [0.97, 7.788, 8.582], [1.444, 6.271, 8.722], [9.985, 0.813, 11.229], [4.386, 8.223, 7.306], [0.403, 2.081, 11.657], [6.209, 0.022, 7.225], [9.824, 0.761, 9.621], [0.701, 8.116, 7.047], [10.209, 9.089, 5.029], [0.665, 4.198, 10.168], [3.368, 5.066, 11.653], [6.171, 10.5, 5.595], [0.667, 1.459, 7.485], [8.544, 6.29, 9.865], [4.959, 4.705, 11.995], [4.351, 7.917, 9.696], [5.818, 1.536, 5.134], [7.659, 10.104, 5.019], [1.819, 3.884, 7.736], [4.148, 8.184, 5.684], [5.887, 1.155, 8.335], [1.2, 8.951, 5.743], [4.926, 4.071, 5.581], [9.696, 1.158, 8.075], [5.078, 9.391, 5.094], [10.079, 4.279, 12.709], [6.466, 4.288, 11.522], [1.77, 10.483, 5.755], [5.759, 2.565, 7.544], [3.981, 2.436, 18.181], [4.29, 2.461, 23.556], [0.29, 9.465, 21.968], [6.786, 4.172, 20.303], [4.245, 4.165, 20.053], [5.376, 9.583, 19.79], [6.956, 7.711, 22.453], [5.839, 3.77, 15.396], [4.293, 5.96, 23.555], [3.147, 0.712, 23.978], [6.671, 0.744, 20.294], [5.589, 7.71, 23.926], [8.784, 4.311, 16.77], [0.292, 5.963, 21.968], [5.541, 9.464, 21.97], [8.891, 0.181, 16.692], [0.337, 4.211, 23.923], [8.066, 2.461, 22.165], [8.069, 5.962, 22.163], [2.863, 4.24, 18.512], [6.2, 7.69, 20.211], [0.962, 9.86, 18.054], [4.153, 0.813, 20.112], [5.53, 5.797, 19.81], [6.54, 9.633, 18.156], [1.578, 4.245, 20.313], [8.397, 4.211, 23.976], [0.372, 6.067, 19.764], [5.538, 2.462, 21.969], [3.149, 7.712, 23.977], [9.038, 10.179, 19.731], [1.509, 7.692, 20.366], [0.287, 2.46, 21.965], [9.542, 2.46, 23.552], [3.146, 4.212, 23.981], [1.325, 0.76, 20.236], [5.588, 4.21, 23.925], [9.545, 9.46, 23.556], [9.726, 7.548, 19.081], [9.541, 5.96, 23.553], [0.34, 0.712, 23.925], [8.068, 3.936, 18.53], [1.705, 4.212, 22.452], [2.819, 9.462, 22.166], [2.727, 0.73, 18.546], [5.541, 5.961, 21.968], [5.342, 6.887, 15.56], [9.572, 4.478, 19.769], [1.342, 5.665, 18.077], [8.399, 0.713, 23.98], [4.292, 9.462, 23.555], [6.955, 0.711, 22.454], [6.653, 5.495, 18.064], [0.219, 9.27, 19.792], [5.202, 5.222, 16.502], [6.731, 2.379, 18.208], [2.816, 2.462, 22.167], [2.819, 5.96, 22.166], [5.331, 2.414, 19.793], [5.589, 0.713, 23.927], [1.705, 0.711, 22.451], [0.451, 0.292, 16.166], [4.142, 6.031, 18.365], [8.067, 9.462, 22.172], [1.707, 7.711, 22.452], [3.722, 9.376, 18.674], [8.398, 7.709, 23.979], [0.339, 7.713, 23.924], [6.954, 4.211, 22.452], [9.219, 2.197, 18.752], [7.919, 0.602, 18.451], [0.285, 2.638, 19.855], [3.635, 2.276, 15.086], [0.51, 9.286, 14.871], [1.476, 2.608, 18.264], [4.116, 9.419, 13.412], [9.093, 9.21, 13.472], [5.67, 7.39, 13.056], [0.224, 2.015, 15.278], [7.585, 5.186, 12.344], [5.901, 0.144, 11.84], [8.028, 2.559, 15.099], [0.526, 4.544, 15.738], [7.968, 7.698, 17.154], [2.514, 0.499, 16.517], [3.256, 4.552, 16.449], [2.819, 7.915, 16.972], [2.013, 8.55, 12.752]]}, "structure_after_r2SCAN": {"cell_angstrom": [10.5, 10.5, 29.0], "elements": "Si O Si O O Si Si O Si O O O O Si O Si O O O O Si O Si O O Si Si Si O O O O Si O O Si O O O Si O O O Si O Si O O O O O O O Si Si O O O O O O O Si Si Si O Si O O Si O O O Hf O O O Hf Hf O Hf O O O O O O O O O O Hf O O O Hf O O O Hf O O O O O Hf O O O Hf O Hf O Hf Hf O Hf O O O O O Hf Hf O Hf Hf O O O Hf O Hf Hf O O Hf O O O Hf O Hf Hf Ba O O O Pb Ba O O O Ba Ba Ba O O Ba Pb", "tags": "0000110001101111111110100001111010101101010011010100110011100000000011001221112122121221222111111121221122212212212212111222111122122112212221111111111111111111", "positions_angstrom": [[4.75, 7.036, 8.367], [2.42, 5.132, 5.621], [0.911, 1.338, 5.886], [9.968, 1.146, 5.117], [8.088, 8.418, 11.354], [7.371, 5.674, 9.001], [4.015, 5.354, 5.998], [6.361, 6.863, 8.577], [9.177, 10.267, 5.55], [10.274, 8.164, 9.588], [6.706, 2.722, 11.828], [8.077, 5.046, 7.719], [2.138, 4.044, 12.313], [4.24, 0.198, 12.175], [6.602, 4.581, 9.927], [9.18, 7.535, 10.621], [3.141, 4.779, 10.029], [9.976, 6.711, 11.814], [4.48, 0.284, 8.873], [2.166, 8.936, 8.903], [1.777, 4.74, 9.138], [4.184, 5.686, 7.607], [3.628, 9.455, 9.441], [8.884, 2.545, 7.831], [4.571, 6.675, 5.21], [6.017, 2.934, 5.973], [1.333, 4.062, 6.214], [6.924, 1.228, 11.221], [3.213, 6.47, 12.24], [9.026, 6.449, 14.192], [3.369, 9.964, 10.957], [9.097, 10.41, 7.19], [0.676, 3.639, 11.693], [2.568, 8.235, 5.229], [3.84, 1.674, 12.442], [8.727, 3.839, 6.858], [0.018, 9.964, 11.939], [6.866, 1.294, 9.596], [7.56, 3.459, 5.769], [9.112, 5.697, 12.797], [10.188, 4.301, 6.221], [8.414, 0.926, 11.788], [1.618, 2.688, 5.38], [0.97, 7.788, 8.582], [1.429, 6.266, 8.731], [9.959, 0.768, 11.224], [4.386, 8.223, 7.306], [0.318, 2.078, 11.656], [6.209, 0.022, 7.225], [9.812, 0.752, 9.612], [0.701, 8.116, 7.047], [10.209, 9.089, 5.029], [0.621, 4.177, 10.148], [3.347, 5.003, 11.66], [6.171, 10.5, 5.595], [0.667, 1.459, 7.485], [8.574, 6.295, 9.802], [4.942, 4.651, 11.96], [4.348, 7.928, 9.687], [5.818, 1.536, 5.134], [7.659, 10.104, 5.019], [1.819, 3.884, 7.736], [4.148, 8.184, 5.684], [5.887, 1.155, 8.335], [1.2, 8.951, 5.743], [4.926, 4.071, 5.581], [9.696, 1.158, 8.075], [5.078, 9.391, 5.094], [10.029, 4.304, 12.703], [6.455, 4.281, 11.521], [1.77, 10.483, 5.755], [5.759, 2.565, 7.544], [4.228, 2.206, 17.738], [4.559, 2.299, 23.05], [0.558, 9.303, 21.462], [7.086, 3.995, 19.792], [4.558, 3.997, 19.55], [5.619, 9.416, 19.294], [7.224, 7.549, 21.948], [6.245, 3.699, 14.928], [4.561, 5.798, 23.049], [3.415, 0.55, 23.472], [6.957, 0.574, 19.781], [5.858, 7.548, 23.42], [9.164, 3.994, 16.284], [0.56, 5.801, 21.462], [5.809, 9.302, 21.464], [9.136, 0.081, 16.147], [0.606, 4.049, 23.417], [8.334, 2.299, 21.659], [8.337, 5.799, 21.657], [3.186, 4.054, 18.029], [6.509, 7.533, 19.648], [1.169, 9.732, 17.628], [4.421, 0.633, 19.668], [5.848, 5.622, 19.302], [6.621, 9.6, 17.56], [1.897, 4.068, 19.811], [8.665, 4.049, 23.47], [0.72, 5.869, 19.258], [5.806, 2.3, 21.463], [3.417, 7.55, 23.471], [9.113, 9.657, 18.999], [1.772, 7.541, 19.862], [0.555, 2.298, 21.459], [9.81, 2.298, 23.047], [3.414, 4.05, 23.475], [1.549, 0.59, 19.76], [5.856, 4.048, 23.419], [9.813, 9.298, 23.05], [10.063, 7.284, 18.538], [9.81, 5.798, 23.047], [0.608, 0.55, 23.419], [8.36, 3.732, 18.014], [1.974, 4.049, 21.946], [3.087, 9.3, 21.66], [2.97, 0.511, 18.147], [5.809, 5.799, 21.462], [5.481, 6.82, 15.102], [9.893, 4.3, 19.206], [1.712, 5.494, 17.573], [8.667, 0.551, 23.474], [4.561, 9.3, 23.049], [7.224, 0.549, 21.949], [6.987, 5.33, 17.548], [0.412, 9.055, 19.315], [5.512, 5.119, 16.001], [6.971, 2.221, 17.671], [3.084, 2.3, 21.661], [3.088, 5.798, 21.66], [5.618, 2.231, 19.308], [5.857, 0.551, 23.421], [1.973, 0.549, 21.945], [0.747, 0.163, 15.76], [4.466, 5.853, 17.856], [8.336, 9.3, 21.666], [1.975, 7.549, 21.946], [3.915, 9.165, 18.276], [8.666, 7.546, 23.474], [0.608, 7.551, 23.418], [7.223, 4.049, 21.946], [9.415, 1.934, 18.454], [8.125, 0.427, 17.911], [0.562, 2.488, 19.36], [4.219, 1.987, 14.929], [0.72, 9.051, 14.569], [1.715, 2.445, 17.742], [4.036, 9.574, 13.336], [9.132, 9.008, 13.553], [5.662, 7.564, 12.675], [0.527, 1.832, 14.814], [7.582, 5.221, 12.283], [5.887, 0.131, 11.788], [8.378, 2.371, 14.57], [0.954, 4.286, 15.331], [8.206, 7.597, 16.875], [2.79, 0.263, 16.109], [3.627, 4.296, 15.97], [3.11, 7.77, 16.459], [1.953, 8.564, 12.547]]}, "run_times": ["melt and quench of 2 cells with the learned potential PET-MAD, 64 runs (160 atoms): 2,989 to 5,808 s each on 4 vCPUs (AMD EPYC, Intel Xeon).", "r²SCAN relaxation, 128 runs (160 atoms): 133 to 1,210 s each on 16 vCPUs (AMD EPYC, Intel Xeon).", "HSE06 single point, 4 runs (160 atoms): 426 to 1,100 s each on 16 vCPUs (AMD EPYC, Intel Xeon)."]}